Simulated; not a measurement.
{"formula": "KC3O4N5", "space_group": "P2_1/c", "property": "band gap", "method": {"name": "HSE06, without phonons or spin–orbit coupling, but for the values that name the coupling", "program": "dft", "known_error": "In our tests on 150 semiconductors to which it gave 1 to 4 eV, HSE06 missed the measured gap by 0.3 eV on average, and was up to about 1 eV too narrow in ionic ones."}, "notes": ["Coordinates of k are in the reciprocal axes of the conventional cell."], "values": {"band_gap_eV": 2.53, "gap_type": "indirect", "valence_top_at": "zone-boundary point k = (0.5, 0.5, −0.5)", "conduction_bottom_at": "Γ", "least_direct_gap_eV": 2.6, "least_direct_gap_at": "zone-boundary point k = (0.5, 0.5, −0.5)", "band_gap_with_spin_orbit_eV": 2.53}, "structure": {"cell": {"a": 8.904, "b": 4.856, "c": 15.8, "beta": 98.31}, "sites": [["K", "4e", 0.1992, 0.1915, 0.114], ["C", "4e", 0.1766, 0.5334, 0.8792], ["C", "4e", 0.3324, 0.584, 0.8817], ["C", "4e", 0.3615, 0.7063, 0.4434], ["O", "4e", 0.0484, 0.6967, 0.1453], ["O", "4e", 0.1363, 0.163, 0.79], ["O", "4e", 0.3992, 0.0735, 0.2562], ["O", "4e", 0.4299, 0.5618, 0.1314], ["N", "4e", 0.0825, 0.1785, 0.3383], ["N", "4e", 0.1194, 0.7012, 0.9342], ["N", "4e", 0.229, 0.6368, 0.4714], ["N", "4e", 0.4396, 0.0268, 0.3322], ["N", "4e", 0.5008, 0.081, 0.0318]], "relaxed_in": "r²SCAN", "starting_structure": "a measured one from the Crystallography Open Database"}, "ground_state": {"method": "r²SCAN", "program": "dft", "energy_above_hull_meV_per_atom": 751, "band_gap_eV": 1.59, "magnetic_order": "none"}, "notes_on_the_results": {"notes": ["Spin–orbit coupling doesn't change the gap in r²SCAN on this structure, and so is taken not to change HSE06's."]}, "run_times": {"this_property": ["HSE06 single point with band energies (52 atoms, 18 k-points, bands at 8 k-points): 48 s on 32 vCPUs (AMD EPYC).", "r²SCAN+SOC single point with band energies (52 atoms, 16 k-points, with a search for the band edges over many further k-points): 35 s on 16 vCPUs (AMD EPYC).", "Together these used 35 vCPU-minutes.", "Of these, the runs added for a study of the band edges with spin–orbit coupling (methods run: r²SCAN+SOC) used 9.3 vCPU-minutes.", "A calculation may also rest on runs that weren't added for it."]}}